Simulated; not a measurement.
{"formula": "MnCu4Sn", "space_group": "F-43m", "property": "surface energy and work function", "of": {"face": "(1 0 0)", "termination": "half a plane of Mn, with 2 Cu at 0.87 Å beneath it as cut"}, "method": {"name": "r²SCAN on a slab", "program": "dft", "known_error": "In our r²SCAN tests on four faces of Fe and Ni, work functions were 0.25 to 1.0 eV too low, and Fe's mean surface energy matched measurement; other magnets' are untested."}, "notes": ["The slab was started in the crystal's magnetic order, and no other was tried at the face.", "The surface stress is rough: in our test on one face of a metal, it went from 0.8 to 1.9 N/m with the mesh and the thickness.", "The moments are sizes, for each element's outermost atoms, however deep those lie. Each is within a sphere whose radius is about 0.4 of its atom's shortest bond, so a change in that bond at the face changes the value by that alone.", "The cut leaves half of one plane on each side, and a face that ends in a whole plane can have very different values.", "The slab is bare and stoichiometric. A learned potential (PET-OMat) chose its cut and starting positions, from which r²SCAN relaxed it. A reconstruction may have been missed, and no other thickness was tried.", "The values leave out spin–orbit coupling.", "The remaining notes are on the crystal's structure and ground state.", "r²SCAN can give a metal moments that are too large, or that the real one lacks, and can choose the wrong order."], "structure": {"cell": {"a": 6.924}, "sites": [["Mn", "4a", 0, 0, 0], ["Cu", "16e", 0.6256, 0.6256, 0.6256], ["Sn", "4c", 0.25, 0.25, 0.25]], "relaxed_in": "r²SCAN", "starting_structure": "a calculated one from the Materials Project", "slab": {"atoms": 72, "thickness_A": 10.4, "surface_cell": {"a": 9.79, "b": 9.79, "gamma": 90.0}}}, "values": {"surface_energy_J_per_m2": 1.39, "work_function_eV": 4.01, "tensile_surface_stress_averaged_over_directions_N_per_m": 0.1, "outer_atoms_move_out_from_slab_middle_A": {"Mn": -0.48}, "moment_within_spheres_of_topmost_atoms_μB": {"Mn": 4.14}, "their_moment_within_spheres_in_the_crystal_μB": {"Mn": 4.25}}, "ground_state": {"method": "r²SCAN", "program": "dft", "energy_above_hull_meV_per_atom": 5, "magnetic_order": "antiferromagnetic"}, "notes_on_the_results": {"notes": ["The cut breaks 25.0 Mn–Cu (2.87 Å), 16.7 Cu–Cu (2.46 Å), 16.7 Cu–Sn (2.87 to 2.88 Å) and 8.3 Mn–Sn (2.99 to 3.00 Å) bonds per nm², for the two new faces together.", "Another cut of this face gives 1.48 J/m², as the mean of its two sides."]}, "run_times": {"this_property": ["The learned potential PET-OMat, first guess at the structure, which DFT may not use (12 atoms): 6 s on 4 vCPUs (AMD EPYC).", "The learned potential PET-OMat, screening and relaxations of candidate slabs, 3 runs (at most 96 atoms): from 47 s (1 face) to 3.1 min (7 faces) on 16 vCPUs, summing to 4.8 min.", "r²SCAN relaxation in a fixed cell (24 atoms, 64 k-points, spin-polarised, cell with vacuum, 4 steps): 91 s on 4 vCPUs (Intel Xeon 6975P-C).", "r²SCAN relaxation in a fixed cell, 4 runs (spin-polarised, cell with vacuum, 5 steps): from 2.0 min (36 atoms, 32 k-points) to 4.5 min (60 atoms, 25 k-points) on 16 vCPUs, summing to 13 min.", "r²SCAN relaxation in a fixed cell (60 atoms, 25 k-points, spin-polarised, cell with vacuum, 5 steps): 11 s on one H100 GPU.", "r²SCAN single point, 9 runs (spin-polarised): from 48 s (24 atoms, 144 k-points, cell with vacuum) to 19 min (72 atoms, 36 k-points, cell with vacuum) on 16 vCPUs, summing to 66 min.", "r²SCAN single point (12 atoms, 1,296 k-points, spin-polarised): 6 s on one H100 GPU.", "r²SCAN single point (12 atoms, 1,323 k-points, spin-polarised): 2.2 min on 16 vCPUs (AMD EPYC).", "Together these used 23 vCPU-hours and 16 s of an H100.", "These runs were for 6 cuts of its faces together."]}}